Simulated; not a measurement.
{"formula": "MnRh", "space_group": "Pm-3m", "property": "phonon-limited electrical resistivity", "method": {"name": "An attempt at harmonic phonons and their coupling to each spin's electrons by linear response in PBEsol, without spin–orbit coupling", "program": "dft", "known_error": "It leaves out magnons and disorder of the spins, and in our tests it gave 0.24 to 0.79 times the measured resistivities of seven magnets that are ordered at 300 K, and Fe's current a polarisation of 21%, against 77% measured in a film (arXiv:2412.20531)."}, "notes": ["It's in PBEsol since we don't run r²SCAN's linear response on magnets.", "The remaining notes are on the crystal's structure and ground state.", "r²SCAN can give a metal moments that are too large, or that the real one lacks, and can choose the wrong order.", "r²SCAN's large moments on Mn made several metals' volumes over 5% too large in our tests."], "caution": "The crystal's structure or ground state is in some doubt; see the notes after the results.", "values": {"resistivity_300K_microohm_cm": null}, "structure": {"cell": {"a": 3.034}, "sites": [["Mn", "1a", 0, 0, 0], ["Rh", "1b", 0.5, 0.5, 0.5]], "relaxed_in": "r²SCAN", "starting_structure": "a measured one from the Crystallography Open Database"}, "ground_state": {"method": "r²SCAN", "program": "dft", "energy_above_hull_meV_per_atom": 0, "magnetic_order": "antiferromagnetic", "kind_of_order_is_decided_in_this_method": false}, "notes_on_the_results": {"notes": ["No value is given. In PBEsol it has an imaginary harmonic phonon, of 3.0i meV at q = (0.25, 0, 0) in the reciprocal axes of the cell that is given, as folded into the magnetic cell's zone. In this magnetic order the crystal may distort, or be held by its atoms' own motion, or the functional may be wrong. A mode this small can also come from too few k-points. In that phonon, Rh has 50% of the atoms' mean square displacement and Mn 50%. Of the mean square motion between Rh and its nearest neighbours (Mn), 1% is along the bonds and the rest across them. The run stops at the first phonon past about 2.5i meV, so any that it hadn't reached may be more strongly imaginary. For the linear response, the crystal was first relaxed again in PBEsol, where its volume is 4.8% smaller. The moments within its atoms' spheres are 14% below the ground state's.", "The remaining notes are on the crystal's structure and ground state.", "The crystal's relaxation began in space group P4/mmm with 2 atoms in the primitive cell, and ended within 0.03 Å of the higher symmetry of space group Pm-3m.", "The magnetic order is undecided, since the lowest states are too close to rank with confidence."]}, "run_times": {"this_property": ["PBEsol single point, 2 runs (8 atoms, spin-polarised): 7 s (108 k-points) and 19 s (864 k-points) on 4 vCPUs (AMD EPYC).", "PBEsol relaxation (8 atoms, 392 k-points, spin-polarised, 6 steps): 12 s on 16 vCPUs (AMD EPYC).", "PBEsol DFPT electron–phonon coupling with its ground state and Boltzmann resistivity, stopped early after an imaginary phonon (8 atoms, 432 k-points, 16-point q-mesh, spin-polarised): 15 min on 60 vCPUs (Intel Xeon).", "Together these used 15 vCPU-hours."]}}